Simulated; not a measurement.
{"formula": "Co5Ni4Rh", "space_group": "P1", "property": "relaxed structure and formation energy", "method": {"name": "r²SCAN", "program": "dft", "known_error": "On magnetic metals in our tests, it missed measured formation enthalpies by 0.08 eV per atom and volumes by 2% on average. Its competing phases and elements may have used any of our builds. Put on one zero, their energies agreed within 0.13 meV per atom in nine of ten, but about one magnetic run in fifty ended in another state."}, "notes": ["A learned potential took the relaxation's first steps, and DFT finished it. No distortion of lower symmetry was looked for, except any that an order of spins or orbitals brings, so the crystal may be unstable against one.", "The hull is built from a list of measured and predicted phases of these elements, in the same method. Most of those were relaxed by a learned potential and then loosely by DFT, which in a few left the potential's cell as it was.", "In our tests the cohesive energies of 22 transition metals missed by 0.4 eV per atom on average, and a compound carries its elements' errors in proportion.", "The states at the Fermi level are averaged over about 0.1 eV.", "A label such as Co1 counts that element's sites, in the structure's order.", "The formation energy is relative to ferromagnetic fcc Co (lower in r²SCAN than its usual form), ferromagnetic fcc Ni and fcc Rh.", "Our list of phases has no other structure of this formula, so none was compared.", "r²SCAN puts the magnetic metals Cr, Fe and Co too low in energy beside many of their compounds, so one that has been made can seem unstable, most of all where that element is among its competing phases. In our tests, the formation energies of CoSb, Co₂P, Zr₂Co, HfCo₂, FeGe, FeSi and Cr₃Si lay about 0.1 to 0.2 eV per atom above measured ones, but those of Pt's alloys with Cr or Fe (CrPt₃, FePt, FePt₃ and Fe₃Pt) lay about as far below.", "The calculation leaves out spin–orbit coupling, which is strong on Rh, and can change or remove the moments, and with them the order and any gap.", "r²SCAN can give a metal moments that are too large, or that the real one lacks, and can choose the wrong order."], "structure": {"cell": {"a": 4.318, "b": 4.998, "c": 5.608, "alpha": 77.06, "beta": 74.88, "gamma": 73.16}, "sites": [["Co", "1a", 0, 0, 0], ["Co", "1a", 0.0141, 0.4858, 0.9978], ["Co", "1a", 0.2096, 0.29, 0.6105], ["Co", "1a", 0.413, 0.0936, 0.2024], ["Co", "1a", 0.6118, 0.3932, 0.7962], ["Ni", "1a", 0.2114, 0.7957, 0.611], ["Ni", "1a", 0.6105, 0.899, 0.8012], ["Ni", "1a", 0.8081, 0.6964, 0.4095], ["Ni", "1a", 0.8179, 0.1886, 0.4048], ["Rh", "1a", 0.4101, 0.5941, 0.2033]], "relaxed_in": "r²SCAN", "before_relaxation": {"source": "a calculated one from the Alexandria database", "space_group": "P1", "cell": {"a": 4.359, "b": 5.046, "c": 5.642, "alpha": 77, "beta": 75.02, "gamma": 73.23}, "sites": [["Co", "1a", 0, 0, 0], ["Co", "1a", 0.0138, 0.485, 0.9964], ["Co", "1a", 0.207, 0.2893, 0.6088], ["Co", "1a", 0.4098, 0.0942, 0.1982], ["Co", "1a", 0.6106, 0.3905, 0.7954], ["Ni", "1a", 0.2095, 0.7948, 0.6097], ["Ni", "1a", 0.6092, 0.8984, 0.799], ["Ni", "1a", 0.8072, 0.6954, 0.407], ["Ni", "1a", 0.8155, 0.1891, 0.4019], ["Rh", "1a", 0.4092, 0.593, 0.2008]]}}, "values": {"formation_energy_eV_per_atom": 0.016, "energy_above_hull_meV_per_atom": 41, "cohesive_energy_eV_per_atom": 4.75, "band_gap_eV": 0.0, "states_at_fermi_level_per_eV_per_atom": 0.93, "unenhanced_sommerfeld_coefficient_mJ_per_K2_per_mol_of_atoms": 2.18, "density_g_per_cm3": 9.51, "volume_Å3_per_atom": 11.04, "magnetic_order": "ferromagnetic", "kind_of_order_is_decided_in_this_method": true, "net_moment_μB_per_formula_unit": 13.16, "dimensions_of_bonding": 3, "is_polar": true, "nearest_neighbours_Å": {"Co–Co": 2.43, "Co–Ni": 2.46, "Co–Rh": 2.5}, "neighbours": {"Co1 and Co5": "6 Co at 2.44 to 2.56 Å, 5 Ni at 2.46 to 2.54 Å and 1 Rh at 2.54 to 2.55 Å [cuboctahedron]", "Co2": "6 Co at 2.43 to 2.56 Å, 4 Ni at 2.48 to 2.59 Å and 2 Rh at 2.51 and 2.53 Å [cuboctahedron]", "Co3": "5 Co at 2.43 to 2.54 Å, 6 Ni at 2.46 to 2.53 Å and 1 Rh at 2.54 Å [cuboctahedron]", "Co4": "5 Co at 2.45 to 2.54 Å, 5 Ni at 2.48 to 2.53 Å and 2 Rh at 2.50 Å [cuboctahedron]", "Ni1": "6 Co at 2.46 to 2.53 Å, 5 Ni (1 at 2.47, 3 at 2.48 and 1 at 2.52 Å) and 1 Rh at 2.55 Å [cuboctahedron]", "Ni2 and Ni4": "7 Co at 2.46 to 2.53 Å, 4 Ni at 2.47 to 2.53 Å and 1 Rh at 2.52 to 2.54 Å [cuboctahedron]", "Ni3": "5 Co at 2.46 to 2.59 Å, 5 Ni at 2.47 to 2.53 Å and 2 Rh at 2.51 and 2.52 Å [cuboctahedron]", "Rh": "7 Co at 2.50 to 2.55 Å and 5 Ni at 2.51 to 2.55 Å [cuboctahedron]"}, "lowest_mixture_of_other_formulas": [{"formula": "CoNi", "space_group": "Pmma", "share_of_atoms": 0.762, "formation_energy_eV_per_atom": -0.024, "structure_is_from": "our own calculations"}, {"formula": "Co7Rh6", "space_group": "R-3m", "share_of_atoms": 0.217, "formation_energy_eV_per_atom": -0.029, "structure_is_from": "our own calculations"}, {"formula": "CoNi8", "space_group": "I4/mmm", "share_of_atoms": 0.021, "formation_energy_eV_per_atom": -0.007, "structure_is_from": "Alexandria"}], "energy_above_that_mixture_meV_per_atom": 41}, "run_times": {"relaxation_and_ground_state": ["The learned potential PET-OMat, first guess at the structure, which DFT may not use (10 atoms): 11 s on 4 vCPUs (AMD EPYC).", "r²SCAN single point, 2 runs (10 atoms): 26 s (96 k-points, spin-polarised) and 41 s (288 k-points, light settings) on 4 vCPUs.", "r²SCAN single point, 63 runs (spin-polarised): from 16 s (10 atoms, 288 k-points, light settings) to 85 s (20 atoms, 400 k-points) on 16 vCPUs (AMD EPYC), summing to 36 min.", "r²SCAN relaxation, 5 runs (spin-polarised): from 50 s (10 atoms, 336 k-points, 5 steps) to 4.0 min (20 atoms, 216 k-points, 7 steps) on 16 vCPUs (AMD EPYC), summing to 9.9 min.", "r²SCAN single point with band energies, 3 runs (10 atoms, 800 k-points, spin-polarised): from 94 s (bands at 312 k-points) to 1.7 min (bands at 311 k-points) on 16 vCPUs (AMD EPYC), summing to 4.8 min.", "Together these used 14 vCPU-hours."]}}